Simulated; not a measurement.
{"formula": "SrRhAsO6", "space_group": "P312", "property": "electronic permittivity and Born charges", "method": {"name": "HSE06 perturbation theory, with the ions held, on the structure from r²SCAN, in its magnetic order", "program": "dft", "known_error": "In our tests of HSE06 on 15 magnetic insulators, beside four in which it gave no value or didn't finish, the electronic permittivity was typically 6% from the measured one, and no crystal's mean error was much over 10%, except in two compounds of Eu, whose values were 20 and 51% too high, but no tested crystal had a moment on a 4d or 5d metal."}, "notes": ["The indices and the reflectance, at normal incidence, hold well below the gap and above the vibrations, and the polarisability is by Clausius and Mossotti's relation. A single permittivity is a mean over directions, and the single index and the reflectance follow from the mean electronic permittivity. The principal indices are listed lowest first, and the birefringence is their spread.", "Tensors have x along a and y in the plane of a and b, and a Born tensor is that of the atom at its site's listed position, with a row for each direction of the field.", "The structure's stability wasn't tested in HSE06.", "The remaining notes are on the crystal's structure and ground state.", "r²SCAN can choose the wrong magnetic order, or give one to a crystal that really has none."], "caution": "Some of these results are doubtful; see the notes after them.", "structure": {"cell": {"a": 5.034, "c": 5.398}, "sites": [["Sr", "1a", 0, 0, 0], ["Rh", "1d", "1/3", "2/3", 0.5], ["As", "1f", "2/3", "1/3", 0.5], ["O", "6l", 0.3897, 0.0164, 0.3043]], "relaxed_in": "r²SCAN", "starting_structure": "a calculated one from the Alexandria database"}, "values": {"electronic_permittivity": 5.14, "refractive_index": 2.27, "principal_refractive_indices": [1.813, 2.464, 2.464], "birefringence": 0.651, "reflectance_below_the_gap": 0.151, "electronic_polarisability_Å3_per_formula_unit": 16.4, "electronic_permittivity_tensor": [[6.07, 0, 0], [0, 6.07, 0], [0, 0, 3.29]], "born_charges_e": [{"site": "Sr", "mean": 2.89, "tensor": [[2.49, 0, 0], [0, 2.49, 0], [0, 0, 3.7]]}, {"site": "Rh", "mean": 4.56, "tensor": [[5.7, 0, 0], [0, 5.7, 0], [0, 0, 2.28]]}, {"site": "As", "mean": 4.71, "tensor": [[6.53, 0, 0], [0, 6.53, 0], [0, 0, 1.09]]}, {"site": "O", "mean": -2.03, "tensor": [[-1.42, 0.94, -0.45], [0.52, -3.48, 0.41], [-0.49, 0.27, -1.18]]}]}, "ground_state": {"method": "r²SCAN", "program": "dft", "energy_above_hull_meV_per_atom": 89, "magnetic_order": "antiferromagnetic"}, "notes_on_the_results": {"notes": ["Where the gap without exact exchange is narrow or closed, as it is here, HSE06's electronic permittivity can be far off.", "The remaining notes are on the crystal's structure and ground state.", "Without a U, the gap in r²SCAN of a compound with moments on an open d shell can be several times too narrow.", "The ground state leaves out spin–orbit coupling, which is strong on Rh, and can change or remove the moments, and with them the order and any gap."]}, "run_times": {"this_property": ["HSE06 single point (18 atoms, 48 k-points, spin-polarised): 22 s on 16 vCPUs (AMD EPYC).", "HSE06 DFPT permittivity and Born charges with their ground state (18 atoms, 48 k-points, further k-points of its own for the field's response, spin-polarised): 10 min on 32 vCPUs (Intel Xeon).", "Together these used 5.5 vCPU-hours."]}}